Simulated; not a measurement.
{"formula": "Ba2ScNbO6", "space_group": "Fm-3m", "property": "large polarons", "method": {"name": "r²SCAN, by Fröhlich's model and Feynman's solution of it, from the band masses, the Born charges and the vibrations at Γ", "program": "dft", "known_error": "In our tests on six simple semiconductors and halides, the electrons' coupling lay within 20% of the value that follows from measurements in five (listed by Devreese, arXiv:cond-mat/0004497) and was half of it in CuCl (whose measured phonon we took from memory), and holes, edges of d or f bands and compounds of Pb, Bi or Po weren't tested."}, "notes": ["Masses are in electron masses, at the polar phonons' energy from each band edge, and α is the Fröhlich coupling. The model leaves out short-range forces, which can trap a carrier whatever its α.", "The remaining notes are on the crystal's structure and ground state.", "In a wide-gap oxide of Ti, V, Nb, Ta, Mo or W, the gap in r²SCAN is typically 0 to 15% below the measured edge of absorption, by our tests."], "caution": "Some of these results are doubtful; see the notes after them.", "values": {"electron_frohlich_coupling": 2.43, "electron_polaron_binding_meV": 189, "electron_polaron_mass_m_e": 1.3, "hole_frohlich_coupling": 3.64, "hole_polaron_binding_meV": 290, "hole_polaron_mass_m_e": 4.8, "mean_longitudinal_polar_phonon_meV": 76}, "structure": {"cell": {"a": 8.238}, "sites": [["Ba", "8c", 0.25, 0.25, 0.25], ["Sc", "4a", 0, 0, 0], ["Nb", "4b", 0.5, 0.5, 0.5], ["O", "24e", 0.2571, 0, 0]], "relaxed_in": "r²SCAN", "starting_structure": "a calculated one from the Materials Project"}, "ground_state": {"method": "r²SCAN", "program": "dft", "energy_above_hull_meV_per_atom": 0, "magnetic_order": "none"}, "notes_on_the_results": {"notes": ["ε∞ is 4.76 and ε₀ is 47.8, and 1/ε∞ − 1/ε₀, as a mean over directions, is 0.189. The longitudinal polar modes that screen most lie between 52 and 87 meV.", "Electrons, at Γ: the conductivity mass is 0.73, and α uses ⟨√m⟩² = 0.89, over 3 bands. Summed over the polar modes, α is 2.43, and with a mean phonon of 76 meV the length √(ħ/2mω) is 7.5 Å. The polaron is bound by 189 meV, and its mass is 1.3. With the band's anisotropy, the coupling is taken to add to the polaron's mass as α = 2.70 would in a round band. The bands' mixing, which is left out, would make the polaron heavier. By direction and band, the masses run from about 0.46 to 7.7 or more, so one mass stands for them only roughly.", "Holes, at Γ: the conductivity mass is 1.9, and α uses ⟨√m⟩² = 2.0, over 3 bands. Summed over the polar modes, α is 3.64, and with a mean phonon of 76 meV the length √(ħ/2mω) is 5.0 Å. The polaron is bound by 290 meV, and its mass is 4.8. The bands' mixing, which is left out, would make the polaron heavier. By direction and band, the masses run from about 0.98 to 15 or more, so one mass stands for them only roughly. So heavy a carrier, with so short a length, may really be a small polaron, which this model doesn't describe."]}, "run_times": {"this_property": ["r²SCAN DFPT Γ-point phonons, permittivity and Born charges with their ground state (10 atoms, 4×4×4 k-mesh, further k-points of its own for the field's response): 32 s on 4 vCPUs (Intel Xeon 6975P-C).", "r²SCAN single point with band energies (10 atoms, 4×4×4 k-mesh, bands at 49 k-points): 6 s on 4 vCPUs (AMD EPYC).", "Together these used 2.5 vCPU-minutes."]}}